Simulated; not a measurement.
{"material": "amorphous Hf₆₇Mg₃₃ oxynitride with 13% N", "nominal_atomic_percent": {"Hf": 26.09, "Mg": 12.85, "N": 7.94, "O": 53.12}, "how_its_cells_were_made": "The learned potential PET-MAD-S 1.6 cooled 6 melts of about 101 atoms (starting temperature 4400 to 4500 K) at 97 to 99 K/ps, with its pressure corrected to DFT's, to 45% of their starting temperature, and then to 300 K in a few ps. VASP, in r²SCAN+rVV10 without spin, then relaxed each glass's atoms and volume at 0 K. Springs kept the hot anions from pairing. So fast a quench leaves more disorder than a real glass has, and the composition may really crystallise or unmix.", "cell": "Number 6 of 6. One cell's values scatter about the glass's.", "atoms_in_the_cell": {"Hf": 27, "Mg": 13, "N": 8, "O": 55}, "structure": {"method": "A learned potential's quench, last relaxed in r²SCAN+rVV10 by our DFT code.", "cubic_cell_side_angstrom": 10.825, "positions_angstrom": {"Hf": [[6.29, 2.89, 8.1], [9.26, 3.79, 3.12], [7.2, 10.06, 8.24], [0.14, 2.07, 5.1], [1.74, 7.95, 7.89], [8.11, 9.54, 5.15], [0.34, 3.31, 0.47], [7.16, 3.25, 0.78], [4.22, 5.69, 1.63], [2.52, 2.24, 3.13], [1.52, 4.87, 5.88], [1.11, 2.39, 8.3], [10.78, 10.36, 2.27], [6.82, 6.71, 4.1], [4.81, 10.22, 4.29], [3.36, 5.03, 8.56], [9.36, 4.86, 9.44], [9.22, 8.4, 10.2], [3.59, 10.46, 7.92], [5.77, 7.45, 7.17], [9.65, 7.6, 6.86], [2.12, 0.13, 10.69], [7.55, 0.52, 2.48], [9.59, 0.88, 10.25], [3.81, 2.8, 0.14], [8.35, 4.88, 5.99], [9.58, 7.52, 2.88]], "Mg": [[5.86, 0.33, 10.72], [2.2, 8.27, 2.55], [3.72, 1.85, 5.9], [4.19, 7.93, 9.75], [1.26, 5.33, 2.77], [6.47, 8.52, 1.16], [5.02, 4.58, 5.38], [10.72, 10.37, 7.68], [7.34, 1.8, 5.44], [1.13, 6.87, 0.0], [6.45, 5.95, 10.26], [1.11, 9.54, 5.05], [3.49, 7.1, 5.01]], "N": [[8.92, 9.95, 3.19], [2.04, 2.97, 5.09], [7.7, 8.31, 7.31], [1.54, 4.32, 7.92], [10.66, 8.15, 8.7], [10.09, 2.82, 9.56], [6.49, 5.83, 6.08], [8.75, 7.32, 4.88]], "O": [[3.95, 0.59, 9.93], [4.54, 3.38, 8.92], [4.54, 10.74, 6.16], [9.36, 5.62, 7.57], [0.23, 5.17, 10.55], [4.87, 6.02, 3.66], [3.56, 4.81, 10.69], [6.45, 1.12, 8.85], [2.86, 1.34, 1.37], [5.46, 2.79, 6.16], [10.17, 5.66, 2.91], [3.56, 5.27, 6.48], [7.8, 4.82, 4.01], [2.33, 6.57, 1.61], [1.92, 2.54, 10.21], [7.42, 2.63, 2.65], [5.23, 6.39, 8.78], [0.82, 6.94, 6.42], [6.13, 8.54, 4.87], [3.46, 3.77, 2.18], [5.01, 7.33, 0.62], [1.67, 9.64, 1.28], [9.16, 2.0, 4.22], [0.46, 8.63, 3.4], [10.3, 7.62, 0.91], [0.11, 1.26, 1.03], [7.24, 9.24, 10.31], [6.7, 0.31, 4.28], [1.79, 9.79, 6.94], [7.58, 7.4, 2.34], [0.94, 0.61, 3.84], [7.36, 4.03, 9.55], [2.83, 1.46, 7.63], [7.73, 0.16, 6.52], [3.75, 7.92, 6.84], [0.64, 3.38, 2.57], [5.95, 10.28, 1.87], [8.34, 6.5, 10.12], [9.72, 10.0, 0.55], [5.28, 9.27, 8.49], [3.28, 8.9, 4.05], [9.09, 10.37, 8.86], [10.07, 9.47, 6.0], [2.53, 6.76, 9.32], [6.06, 4.88, 1.08], [7.92, 3.17, 6.82], [3.96, 1.18, 3.96], [10.79, 1.41, 6.89], [9.15, 3.81, 1.07], [5.55, 2.12, 0.64], [2.68, 9.29, 9.41], [10.33, 4.13, 5.21], [2.1, 5.97, 4.31], [7.89, 1.2, 0.48], [0.69, 0.42, 9.31]]}}, "density": {"method": "The volume that VASP's r²SCAN+rVV10 gave after the learned potential's quench.", "known_error": "It was 4% from the measured density (root mean square) in 45 oxide glasses and dense films.", "g_per_cm3": 8.02}, "thermal_conductivity": {"method": "Calculated by the harmonic theory of Allen and Feldman, in r²SCAN+rVV10 without spin, by our plane-wave PAW DFT code. That relaxed the cell's atoms again at its volume, to 0.003 eV/Å, and found its force constants by perturbation theory, at 500 eV and Γ. They were interpolated to 4×4×4 wavevectors, with the long-ranged forces of the Born charges. A mode's diffusivity sums its couplings to the others by the heat flux, and we gave that sum's delta function a Gaussian's standard deviation of 1.1 meV, which is four spacings of the lower half of the modes. The modes have Bose–Einstein statistics, and the structure is frozen at every temperature. Anharmonicity, the long free paths of sound waves, any electrons' heat and a film's interfaces are left out.", "known_error": "It usually reads low, and it failed its check on films. For about 55 bulk oxide glasses at room temperature, it gave a median 0.8 of the measured value, and 0.65 to 1.1 for eight in ten. About a quarter of those were measured as diffusivities, which we multiplied by our own heat capacities. For 19 oxide and nitride films the median was 0.8 too, but that range was 0.5 to 1.6, and it predicted the changes between one laboratory's films no better than assuming none. In–Zn and In–Ga–Zn oxides read 0.45 to 0.75, and no oxide of Hf or Zr could be checked. Other temperatures are nearly unchecked, and the cold values can be much lower still, as Si₃N₄'s was at 100 K.", "cautions": ["Some of these results are doubtful; see the notes after them."], "at_300_k_w_per_m_k": 0.794, "along_x_y_and_z_at_300_k_w_per_m_k": [0.765, 0.778, 0.84], "by_temperature_w_per_m_k": {"100 K": 0.374, "150 K": 0.529, "200 K": 0.647, "250 K": 0.733, "300 K": 0.794, "400 K": 0.871, "500 K": 0.914, "600 K": 0.939}, "notes_on_the_results": {"cautions": ["In this cell, the Bragg reflections are near or over our limit for a glass, so there may be some crystalline order."]}}, "dielectric_response": {"method": "Perturbation theory in r²SCAN+rVV10 by our DFT code, on a shifted 2×2×2 mesh, with the ions' part from the harmonic modes at Γ. One soft mode can dominate that part in a cell.", "known_error": "These weren't themselves checked against measurements. In 356 oxide cells both constants were a median 2% above those of a method in VASP, whose static constant erred by about 25% against measured oxides. That one was 1.6 to 1.8 times too high for five of nine films with much La or Zr, and only 0.4 to 0.6 of the four highest measured constants, those of Nb₂O₅, SrTa₂O₆, LaLuO₃ and a bismuth borate.", "electronic_dielectric_constant": 4.35, "static_dielectric_constant": 20.9, "mean_born_charges_e": {"Hf": 4.84, "Mg": 2.19, "N": -3.12, "O": -2.44}}, "run_times": ["r²SCAN+rVV10 relaxation, perturbation theory with a field and Allen–Feldman sums in our DFT code (103 atoms): 808 s on 16 vCPUs (AMD EPYC)."]}